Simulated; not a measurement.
{"formula": "Y3AlTiS7", "space_group": "P6_3", "property": "electric field gradients and quadrupole couplings", "method": {"name": "r²SCAN", "program": "dft", "known_error": "In our tests on 74 crystals, none a known magnet or with a U, 83 quadrupole couplings lay typically 10% from the measured ones, but small ones can be far off, and in four salts with nearly degenerate d orbitals Fe's Mössbauer splittings were mostly 1.6 to 3 times too large."}, "notes": ["The gradients are for atoms at rest. Vzz is the tensor's principal value of largest size. A coupling is the size of eQVzz/h, for the isotope's tabulated quadrupole moment Q (Stone, IAEA, INDC(NDS)-0833, 2021). A site's number counts its element's sites in the structure's order.", "The remaining notes are on the crystal's structure and ground state.", "r²SCAN can choose the wrong magnetic order, or give one to a crystal that really has none."], "caution": "Some of these results are doubtful; see the notes after them.", "structure": {"cell": {"a": 9.618, "c": 6.227}, "sites": [["Y", "6c", 0.1538, 0.3801, 0], ["Al", "2b", "1/3", "2/3", 0.4262], ["Ti", "2a", 0, 0, 0.3411], ["S", "2b", "1/3", "2/3", 0.7862], ["S", "6c", 0.092, 0.5712, 0.2715], ["S", "6c", 0.1036, 0.2378, 0.5945]], "relaxed_in": "r²SCAN", "starting_structure": "a guess, made by putting other elements into another crystal's structure, and relaxing or resizing it with learned potentials"}, "values": {"sites": {"Y": {"Vzz_1e21_V_per_m2": -6.18, "asymmetry": 0.19}, "Al": {"Vzz_1e21_V_per_m2": -0.16, "asymmetry": 0.34, "Vzz_axis": "towards a neighbouring S", "isotope": "27Al", "quadrupole_coupling_size_MHz": 0.567, "highest_NQR_line_MHz": 0.166}, "Ti": {"Vzz_1e21_V_per_m2": -1.83, "asymmetry": 0.87, "isotope": "49Ti", "quadrupole_coupling_size_MHz": 10.9, "highest_NQR_line_MHz": 2.15}, "S1": {"Vzz_1e21_V_per_m2": 4.84, "asymmetry": 0.02, "isotope": "33S", "quadrupole_coupling_size_MHz": 8.12, "highest_NQR_line_MHz": 4.06}, "S2": {"Vzz_1e21_V_per_m2": 2.1, "asymmetry": 0.25, "isotope": "33S", "quadrupole_coupling_size_MHz": 3.53, "highest_NQR_line_MHz": 1.78}, "S3": {"Vzz_1e21_V_per_m2": -2.48, "asymmetry": 0.62, "isotope": "33S", "quadrupole_coupling_size_MHz": 4.16, "highest_NQR_line_MHz": 2.21}}}, "ground_state": {"method": "r²SCAN", "program": "dft", "energy_above_hull_meV_per_atom": 29, "magnetic_order": "antiferromagnetic", "kind_of_order_is_decided_in_this_method": false}, "notes_on_the_results": {"notes": ["By Löwdin's projections, Al's p orbital along the axis of Vzz holds 0.57 electrons, and the two across it 0.54 each on average. These counts move charge from anions to cations, so they compare only between sites with like neighbours, and to about 0.03 electron. In our tests an imbalance of under 0.2 electron followed the gradient poorly.", "The gradients are those of the magnetic state, whose order, uneven filling of the orbitals or slight distortion can give a site a gradient or an asymmetry that the structure's symmetry forbids. Where it makes a site's atoms differ, the largest is given. Vzz runs from −6.18 to −5.52 at Y, from +2.01 to +2.10 at S2 and from −2.48 to +2.34 at S3. An NQR line leaves out the hyperfine field of that order, which would split it.", "Where the asymmetry is near 1, Vzz's sign and axis say little.", "The remaining notes are on the crystal's structure and ground state.", "The magnetic order is undecided, since the lowest states are too close to rank with confidence.", "A distortion to a lower symmetry strains the crystal by up to 0.5% and shifts atoms by up to 0.04 Å, which is averaged out in the structure that is given.", "Calculated moments can open a gap as narrow as this crystal's in one that is really a metal, as r²SCAN's do in TaSe₂, though a real gap may also be wider."]}, "run_times": {"this_property": ["r²SCAN single point with electric field gradients (48 atoms, 48 k-points, spin-polarised): 3.2 min on 16 vCPUs (AMD EPYC).", "r²SCAN single point (48 atoms, 48 k-points, spin-polarised): 3.6 min on 16 vCPUs (AMD EPYC).", "Together these used 1.8 vCPU-hours."]}}